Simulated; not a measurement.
{"formula": "Tl2Cr2VSe6", "space_group": "C2/m", "property": "relaxed structure and formation energy", "method": {"name": "r²SCAN", "program": "our DFT code", "known_error": "On magnetic metals in our tests, it missed measured formation enthalpies by 0.08 eV per atom and volumes by 2% on average. Its competing phases and elements may have used any of our builds. Put on one zero, their energies agreed within 0.13 meV per atom in nine of ten, but about one magnetic run in fifty ended in another state."}, "notes": ["A learned potential took the relaxation's first steps, and DFT finished it. No distortion of lower symmetry was looked for, except any that an order of spins or orbitals brings, so the crystal may be unstable against one.", "The values with spin–orbit coupling rest on a further run, with no atom moved and the spins started along c. All the others leave it out. In our tests on six compounds, our DFT code and VASP differed by 0.01 eV per atom on average in the coupling's effect on the formation energy.", "The hull is built from a list of measured and predicted phases of these elements, in the same method. Most of those were relaxed by a learned potential and then loosely by DFT, which in a few left the potential's cell as it was.", "In our tests the cohesive energies of 22 transition metals missed by 0.4 eV per atom on average, and a compound carries its elements' errors in proportion.", "Without spin–orbit coupling, which lowers free atoms of Tl, Pb, Bi and Po, the cohesive energy is too high.", "The states at the Fermi level are averaged over about 0.1 eV.", "A label such as Se1 counts that element's sites, in the structure's order.", "Our list of phases has no other structure of this formula, so none was compared.", "Without a U, r²SCAN can turn an insulating sulfide or selenide with moments into a metal, as r²SCAN did GaV₄S₈ in our tests, though most such metals had no gap in HSE06 either.", "r²SCAN can give a metal moments that are too large, or that the real one lacks, and can choose the wrong order."], "structure": {"cell": {"a": 6.458, "b": 11.02, "c": 7.875, "beta": 105.94}, "sites": [["Tl", "4g", 0, 0.1643, 0], ["Cr", "4h", 0, 0.3288, 0.5], ["V", "2c", 0, 0, 0.5], ["Se", "4i", 0.2758, 0, 0.3187], ["Se", "8j", 0.232, 0.165, 0.685]], "relaxed_in": "r²SCAN", "before_relaxation": {"source": "a calculated one from the Alexandria database", "space_group": "C2/m", "cell": {"a": 6.393, "b": 11.088, "c": 8.006, "beta": 105.6}, "sites": [["Tl", "4g", 0, 0.1647, 0], ["Cr", "4h", 0, 0.3302, 0.5], ["V", "2c", 0, 0, 0.5], ["Se", "4i", 0.2741, 0, 0.3198], ["Se", "8j", 0.229, 0.166, 0.6819]]}}, "values": {"formation_energy_eV_per_atom": -0.75, "energy_above_hull_meV_per_atom": 33, "cohesive_energy_eV_per_atom": 3.57, "band_gap_eV": 0.0, "states_at_fermi_level_per_eV_per_atom": 0.29, "unenhanced_sommerfeld_coefficient_mJ_per_K2_per_mol_of_atoms": 0.69, "density_g_per_cm3": 6.39, "volume_Å3_per_atom": 24.5, "magnetic_order": "ferromagnetic", "kind_of_order_is_decided_in_this_method": true, "net_moment_μB_per_formula_unit": 7.16, "formation_energy_with_spin_orbit_eV_per_atom": -0.726, "band_gap_with_spin_orbit_eV": 0.0, "states_at_fermi_level_with_spin_orbit_per_eV_per_atom": 0.27, "dimensions_of_bonding": 3, "is_polar": false, "nearest_neighbours_Å": {"Cr–Se": 2.54, "V–Se": 2.54, "Tl–Se": 3.21}, "neighbours": {"Tl": "6 Se (4 at 3.21 and 2 at 3.23 Å) and 3 Tl (1 at 3.62 and 2 at 3.74 Å)", "Cr": "6 Se (2 at 2.54, 2 at 2.55 and 2 at 2.56 Å) [CrSe₆ octahedron, angles 85 to 94°]", "V": "6 Se (4 at 2.54 and 2 at 2.57 Å) [VSe₆ octahedron, angles 86 to 94°]", "Se1": "2 Cr at 2.56 Å, 1 V at 2.57 Å and 2 Tl at 3.21 Å", "Se2": "2 Cr at 2.54 and 2.55 Å, 1 V at 2.54 Å and 2 Tl at 3.21 and 3.23 Å"}, "shortest_distances_of_other_pairs_Å": {"Cr–V": 3.62, "Cr–Cr": 3.67}, "lowest_mixture_of_other_formulas": [{"formula": "TlCr3Se5", "space_group": "C2/m", "share_of_atoms": 0.545, "formation_energy_eV_per_atom": -0.808, "structure_is_from": "the Materials Project"}, {"formula": "Tl3VSe4", "space_group": "I-43m", "share_of_atoms": 0.323, "formation_energy_eV_per_atom": -0.658, "structure_is_from": "the Materials Project"}, {"formula": "V5Se8", "space_group": "C2/m", "share_of_atoms": 0.131, "formation_energy_eV_per_atom": -0.98, "structure_is_from": "the Materials Project"}], "energy_above_that_mixture_meV_per_atom": 33}, "notes_on_the_results": {"notes": ["Through its 6 Se, Tl shares edges with 3 Tl, 4 Cr and 2 V, and corners with 4 Cr and 2 V. Through its 6 Se, Cr shares edges with 4 Tl, 3 Cr and 3 V, and corners with 4 Tl. Through its 6 Se, V shares edges with 4 Tl and 6 Cr, and corners with 4 Tl.", "The formation energy is relative to hcp Tl, antiferromagnetic bcc Cr, bcc V and trigonal Se."]}, "run_times": {"relaxation_and_ground_state": ["The learned potential PET-OMat, first guess at the structure, which DFT may not use (11 atoms): 8 s on 4 vCPUs (AMD EPYC).", "Our DFT code, r²SCAN single point, 2 runs (11 atoms): 31 s (135 k-points, light settings) and 35 s (40 k-points, spin-polarised) on 4 vCPUs (Intel Xeon).", "Our DFT code, r²SCAN single point, 16 runs (spin-polarised, light settings): from 9 s (11 atoms, 144 k-points) to 85 s (22 atoms, 72 k-points) on 16 vCPUs, summing to 7.7 min.", "Our DFT code, r²SCAN relaxation, 7 runs (spin-polarised): from 29 s (11 atoms, 180 k-points, 6 steps) to 2.4 min (44 atoms, 96 k-points, 4 steps) on 16 vCPUs, summing to 9.2 min.", "Our DFT code, r²SCAN single point with band energies (11 atoms, 384 k-points, bands at 243 k-points, spin-polarised): 43 s on 16 vCPUs (AMD EPYC).", "Our DFT code, r²SCAN single point with density of states (11 atoms, 63 k-points, 504-point k-mesh for the density of states, spin-polarised): 89 s on 16 vCPUs (Intel Xeon).", "Our DFT code, r²SCAN+SOC single point with density of states (11 atoms, 63 k-points, 504-point k-mesh for the density of states): 1.8 min on 16 vCPUs (Intel Xeon).", "Together these used 5.7 vCPU-hours."]}}